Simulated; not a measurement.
{"formula": "BaS", "space_group": "Fm-3m", "property": "the gap's shift by zero-point motion and by warming, and its slope", "method": {"name": "the gap with temperature, starting from the crystal as relaxed in r²SCAN+rVV10", "program": "VASP 6.6.1; our DFT code; the learned potential PET-OMAD; the learned potential PET-MAD", "settings": {"functional": "r2SCAN"}, "run_in": "r²SCAN", "by_quantity": ["band gap: r²SCAN+rVV10's gap plus its shift to 300 K, by r²SCAN's harmonic phonons, and in part a learned potential's expansion of a structure that it relaxed and DFT didn't", "slope of the gap with temperature, zero-point shift of the gap: r²SCAN's harmonic phonons, and in part a learned potential's expansion of a structure that it relaxed and DFT didn't"], "in_general": "Second-order perturbation theory (Allen, Heine and Cardona, non-adiabatic) shifts the ground state's band edges by PBEsol's or r²SCAN's harmonic phonons, corrected for long polar waves. Thermal expansion comes from a learned potential, which relaxes the crystal itself, and its effect from the ground state's method. Anharmonicity, spin–orbit coupling and excitons are omitted. PBE's zero-point shifts mostly lie within 25% of measured ones (Miglio and others, 2020), and slopes are usually too gentle. A run that names no functional takes r²SCAN where the tool allows that for the crystal, and otherwise PBEsol. In our tests on 15 crystals, r²SCAN's zero-point shifts were 40% over measured ones at the median. PBEsol's shifts are ABINIT's or Quantum ESPRESSO 7.5's, with our own pseudopotentials. r²SCAN's are VASP's, from displaced supercells. Our scripts join the sums and work out α, the expansion, supercells' force constants and, outside ABINIT, the longest waves."}, "caution": "Some of these results are doubtful; see the notes after them.", "values": {"zero-point_shift_of_the_gap_with_r²SCAN's_phonons_in_meV": -149, "shift_of_the_gap_at_300_K_from_the_static_crystal's_with_r²SCAN's_phonons_in_meV": -225, "change_of_the_gap_with_temperature_near_300_K_with_r²SCAN's_phonons_in_meV/K": -0.431, "change_of_the_gap_with_temperature_near_300_K_at_a_fixed_lattice_with_r²SCAN's_phonons_in_meV/K": -0.489, "zero-point_shift_of_the_gap_at_a_fixed_lattice_with_r²SCAN's_phonons_in_meV": -155, "shift_of_the_gap_at_300_K_at_a_fixed_lattice_with_r²SCAN's_phonons_in_meV": -245, "band_gap_at_300_K_with_r²SCAN's_phonons_in_eV": 2.28, "Fröhlich_coupling_α_of_the_more_strongly_coupled_carrier_with_r²SCAN's_phonons": 3.0}, "structure": {"cell": {"a": 6.392}, "sites": [["Ba", "4a", 0, 0, 0], ["S", "4b", 0.5, 0.5, 0.5]], "relaxed_in": "r²SCAN+rVV10", "starting_structure": "a measured one from the Crystallography Open Database"}, "notes_on_the_results": {"notes": ["The gap with temperature, by the non-adiabatic theory of Allen, Heine and Cardona in VASP, with r²SCAN's electrons and harmonic phonons in the ground state's own cell. Between the ground state's band edges this calculation has a gap of 2.56 eV.", "At a fixed lattice, zero-point motion moves the valence edge (at Γ) by +99 meV and the conduction edge (at X) by −56, and so the gap by −155. At 300 K these are +169, −76 and −245 meV.", "For comparison, the long-range field of polar phonons alone would bind a hole by 97 meV (α = 3, with ⟨√m⟩² = 1 electron masses), and an electron by 67 meV (α = 2.1, with ⟨√m⟩² = 0.48 electron masses). That is Fröhlich's αħω, with ε∞ = 4.4, ε₀ = 12.6 and a mean polar phonon of 32 meV. The Born charges and ε∞ are by perturbation theory in our DFT code, with r²SCAN.", "The phonons' mean energy is 17 meV. The atoms' root mean square displacements along one axis at 0 and 300 K are, in pm: S 5.7 and 10.8; Ba 4.0 and 10.2.", "The thermal expansion is by the quasi-harmonic approximation to first order, in the learned potential PET-OMAD, on a structure that the potential relaxed and DFT didn't. Put on the ground state's own cell, it changes the volume by +0.43% at 0 K and +1.41% at 300 K. In r²SCAN+rVV10 that moves the gap by +6 and +20 meV, with a slope of +0.059 meV/K near 300 K. A second learned potential, PET-MAD, gives its own expansion, likewise of a structure that it relaxed, by which the gap in r²SCAN+rVV10 moves by +6 and +17 meV, with a slope of +0.049 meV/K. Such potentials' expansions are typically 10 to 20% off measurement.", "In all, the gap lies −149 meV from the static crystal's at 0 K, and −225 meV at 300 K. Near 300 K it changes by −0.431 meV/K: −0.489 by vibrations and +0.059 by expansion. With r²SCAN+rVV10's static gap of 2.50 eV, that leaves 2.28 eV at 300 K.", "The phonons were calculated in one supercell, of 54 atoms and with one wave vector for its electrons, and interpolated to a mesh of 28×28×28, with a correction for longer polar waves. Halving that mesh moves the shifts at 0 and 300 K by 13 and 5 meV, and the slope by 0.04 meV/K. The sum's broadening, of 20 meV, makes the polar phonons' part of the slope a tenth or two too steep."], "on_the_method": {"caveats": ["A second learned potential, PET-MAD, gives its own expansion, likewise of a structure that it relaxed, by which the gap in r²SCAN+rVV10 moves by +6 and +17 meV, with a slope of +0.049 meV/K. Such potentials' expansions are typically 10 to 20% off measurement."]}}, "run_times": {"this_calculation": ["Our DFT code, r²SCAN single point (2 atoms, 6×6×6 k-mesh): 1 s on 4 vCPUs (Intel Xeon).", "Our DFT code, r²SCAN DFPT permittivity and Born charges with their ground state (2 atoms, 6×6×6 k-mesh, 6×6×6 k-mesh for the field's response in a reduced basis): 13 s on 4 vCPUs (Intel Xeon).", "The learned potential PET-OMAD, relaxation, and quasi-harmonic phonons in supercells (2-atom unit cell): 25 s on 4 vCPUs (AMD EPYC).", "Our DFT code, r²SCAN+rVV10 single point, 7 runs (2 atoms, 8×8×8 k-mesh): 2 to 7 s each on 4 vCPUs (Intel Xeon), summing to 19 s.", "Our DFT code, r²SCAN+rVV10 single point with band energies, 10 runs (2 atoms, 5×5×5 k-mesh): from 2 s to 7 s (both of those: bands at 32 k-points) on 4 vCPUs (Intel Xeon), summing to 48 s.", "The learned potential PET-MAD, relaxation, and quasi-harmonic phonons in supercells (2-atom unit cell): 23 s on 4 vCPUs (AMD EPYC)."]}}